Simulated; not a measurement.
{"formula": "K3ZnMn2F9", "space_group": "P-3m1", "property": "magnetic ordering temperature, exchange couplings and magnons", "method": {"name": "r²SCAN+U (U = 1.7 eV on Mn) fit to collinear orders' energies, with a classical Monte Carlo", "program": "The DFT code and UppASD 6.0.2", "known_error": "On oxides and fluorides with a U it was mostly too low, and came within a quarter of the measured ordering temperature for 7 of 9 in our first test but only 1 of 11 in a second, where it gave 0.1 to 2 times the measured one, and it was far too high for a ferromagnetic iodide."}, "notes": ["The couplings are from the energies of collinear orders, with the relaxed crystal held. 13 runs were made, in cells of up to 30 atoms. The k-meshes have 24 to 64 points.", "The magnons are from linear spin-wave theory without anisotropy.", "The Curie–Weiss temperature is much rougher than an ordering temperature, and can have the wrong sign where couplings compete.", "A coupling's neighbours are the number of such pairs that an atom of its first site has, on average.", "With the same couplings, quantum spins S would have mean-field and Curie–Weiss temperatures (S + 1)/S times as large as these classical ones.", "With a U the couplings and magnons may still be too strong. Classical spins order too low, which can hide that in the temperature.", "The remaining notes are on the crystal's structure and ground state.", "In our tests on five chlorides and bromides, the gap in r²SCAN with a U was up to 1.5 eV too narrow. We have tested no fluoride, whose gap may be several eV too narrow.", "r²SCAN+U can choose the wrong magnetic order, or give one to a crystal that really has none."], "structure": {"cell": {"a": 5.86, "c": 7.18}, "sites": [["K", "1a", 0, 0, 0], ["K", "2d", "1/3", "2/3", 0.3339], ["Zn", "1b", 0, 0, 0.5], ["Mn", "2d", "1/3", "2/3", 0.8284], ["F", "3e", 0.5, 0, 0], ["F", "6i", 0.1632, 0.8368, 0.662]], "relaxed_in": "r²SCAN+U (U = 1.7 eV on Mn)", "starting_structure": "a calculated one from the Alexandria database"}, "values": {"neel_temperature_K": 36, "mean_field_temperature_K": 68, "curie_weiss_temperature_K": -78, "model_keeps_the_order": true, "magnon_bandwidth_meV": 6.8, "fastest_magnon_speed_km_per_s": 2.5, "slowest_magnon_speed_km_per_s": 1.8, "mean_spins_with_what_they_induce_μB": {"Mn": 5.0}, "chief_couplings": [{"pair": "Mn–Mn", "distance_Å": 4.19, "neighbours": 3, "spins": "opposed", "J_meV": -5.97}, {"pair": "Mn–Mn", "distance_Å": 5.8, "neighbours": 3, "spins": "opposed", "J_meV": -0.33}, {"pair": "Mn–Mn", "distance_Å": 5.86, "neighbours": 6, "spins": "parallel", "J_meV": -0.21}, {"pair": "Mn–Mn", "distance_Å": 7.18, "neighbours": 2, "spins": "parallel", "J_meV": -0.01}, {"pair": "Mn–Mn", "distance_Å": 7.2, "neighbours": 3, "spins": "opposed", "J_meV": -0.01}, {"pair": "Mn–Mn", "distance_Å": 8.25, "neighbours": 3, "spins": "opposed", "J_meV": 0.01}]}, "ground_state": {"method": "r²SCAN+U", "program": "dft", "energy_above_hull_meV_per_atom": 2, "magnetic_order": "antiferromagnetic"}, "notes_on_the_results": {"notes": ["They are fitted to E = −Σ J e·e over pairs of unit vectors, so a positive J favours parallel spins. There are 6 couplings, out to 8.2 Å, which take in those of longer bonds. The fit misses the energies by 0.00 meV per spin, where those energies span 19 meV per spin.", "All of one atom's couplings add up to: Mn +17.6 meV. In such a sum each counts as positive where it favours this order. In the model, parallel spins lie 19 meV per spin above this order, with the structure held.", "In the model this order is stable against every small turn, so no spiral, canting or other order lies lower."]}, "run_times": {"this_property": ["r²SCAN+U single point, 6 runs (spin-polarised): from 20 s (15 atoms, 4×4×4 k-mesh) to 50 s (30 atoms, 36 k-points) on 4 vCPUs (Intel Xeon), summing to 3.0 min.", "r²SCAN+U single point, 7 runs (30 atoms, 24 k-points, spin-polarised): 8 to 14 s each on 16 vCPUs (Intel Xeon), summing to 67 s.", "UppASD, classical Heisenberg Monte Carlo temperature scan with the model's ground state and spin waves (2 spins and 20 couplings per cell, supercells of some thousands of spins): 22 s on 16 vCPUs (AMD EPYC).", "Together these used 36 vCPU-minutes."]}}